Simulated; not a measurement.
{"formula": "VCrAlC", "space_group": "P-3m1", "property": "phonon-limited electrical resistivity", "method": {"name": "An attempt at harmonic phonons and their coupling to the electrons by linear response in r²SCAN, without spin–orbit coupling, and then at the Boltzmann equation, whose result our own script scales to the converged plasma energy", "program": "dft", "known_error": "In our tests it gave 0.35 to 1.6 times the measured resistivities of 37 compounds, and typically 0.85 times."}, "notes": ["Spin fluctuations are left out, and if they are strong here they would add to the resistivity.", "The remaining notes are on the crystal's structure and ground state.", "r²SCAN puts the magnetic metals Cr, Fe and Co too low in energy beside many of their compounds, so one that has been made can seem unstable, most of all where that element is among its competing phases.", "r²SCAN can give a metal moments that are too large, or that the real one lacks, and can choose the wrong order."], "caution": "Some of these results are doubtful; see the notes after them.", "values": {"resistivity_300K_microohm_cm": null}, "structure": {"cell": {"a": 2.867, "c": 13.026}, "sites": [["V", "2d", "1/3", "2/3", 0.0871], ["Cr", "2d", "1/3", "2/3", 0.4162], ["Al", "2d", "1/3", "2/3", 0.7464], ["C", "1a", 0, 0, 0], ["C", "1b", 0, 0, 0.5]], "relaxed_in": "r²SCAN", "starting_structure": "a calculated one from the Materials Project"}, "ground_state": {"method": "r²SCAN", "program": "dft", "energy_above_hull_meV_per_atom": 75, "magnetic_order": "antiferromagnetic"}, "notes_on_the_results": {"notes": ["No value is given. The ground state has moments, which a run in PBEsol didn't keep, and this calculation is of the crystal without them.", "The run's numbers follow all the same. They may be far off.", "The DFT code relaxed the crystal again in r²SCAN, where its volume is 2.1% smaller. Linear response gave its harmonic phonons and their coupling to the electrons, on a mesh that stands for a supercell 11 Å wide. The electrons' smearing of 0.4 eV, with which the phonons were calculated, can hide a weak charge-density wave. For the sums over the Fermi surface, the phonons and their coupling were interpolated onto a much denser mesh.", "By the Boltzmann equation, phonons give a perfect crystal 17.5 μΩ cm at 300 K, as the inverse of its mean conductivity. It is 12.2 in the plane of a and b, and 137 along c.", "Carriers, in r²SCAN: a plasma energy of 3.62 eV, 0.58 states per eV per atom at the Fermi level, and a root mean square speed of 0.31 × 10⁶ m/s. The plasma energy is a root mean square over directions. It is 4.33 in the plane of a and b, and 1.35 along c.", "Scattering: λ = 0.26, and λ_tr = 0.26 with each collision counted by how much it turns the current. Half of λ_tr comes from phonons under 33.8 meV. The lifetime, by Drude's formula, is 21.4 fs.", "In μΩ cm, the resistivity is 1207 λ_tr over the square of the plasma energy in eV, times 0.81 for how fully 300 K excites the phonons, and times 0.90 for the rest: the current favours the states that scatter least, and the bands change within kT of the Fermi level. With only the temperature and the phonons' excitation changed, as in Ziman's formula, it rises by 0.456% per K at 300 K, and falls to 1.03 μΩ cm at 77 K, where that formula errs high. Half of the resistivity at 77 K comes from phonons under 27.5 meV.", "The mean free path, weighted by the current, is 7.92 nm. A square wire 8 nm wide along a, the best of three directions at right angles, would have 20.0 μΩ cm, if its walls scatter every electron diffusely. Wires in other directions may differ: in our two tests on cubic metals, they gave up to 7% more in NiAl, and about twice as much in ReO₃.", "By Drude's formula, the resistivity is scaled from the plasma energy on the Fermi surface's mesh to the converged one. The mean free path isn't scaled, and its change with the mesh isn't given. With an eighth of the points on the mesh for the Fermi surface, the resistivity comes out within 1%, and the wire's differs by under 1%. The full mesh's density of states is within 3% of the converged one. The phonons' own mesh wasn't refined. At q = (0, 0, 0.5) and q = (0.5, 0, 0.5) in the reciprocal axes of the cell that is given, where a distortion would double the primitive cell, the phonons are merely interpolated, so an instability there could be missed.", "The remaining notes are on the crystal's structure and ground state.", "In its magnetic order, a distortion strains the crystal by up to 0.4% and shifts atoms by up to 0.03 Å, which is averaged out in the structure that is given."]}, "run_times": {"this_property": ["r²SCAN single point, 2 runs (8 atoms): 6 s (128 k-points) and 14 s (972 k-points) on 4 vCPUs (Intel Xeon).", "r²SCAN relaxation (8 atoms, 441 k-points, 6 steps): 16 s on 4 vCPUs (Intel Xeon).", "r²SCAN DFPT electron–phonon coupling with its ground state, Boltzmann resistivity and Eliashberg equations (8 atoms, 432 k-points, 16-point q-mesh, 8,192-point fine k- and q-mesh): 14 min on 60 vCPUs (Intel Xeon).", "Together these used 14 vCPU-hours."]}}